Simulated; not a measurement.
{"material": "an amorphous solid of 6.6% La₂O₃, 3.5% Nb₂O₅, 19.4% B₂O₃, 8.1% SiO₂, 62.4% MgO by moles", "nominal_atomic_percent": {"B": 12.8, "La": 4.37, "Mg": 20.53, "Nb": 2.29, "O": 57.34, "Si": 2.67}, "how_its_cells_were_made": "The learned potential PET-MAD-S 1.6 cooled 6 melts of about 102 atoms (starting temperature 2700 to 3300 K) at 74 to 91 K/ps, with its pressure corrected to DFT's, to 45% of their starting temperature, and then to 300 K in a few ps. VASP, in r²SCAN+rVV10 without spin, then relaxed each glass's atoms and volume at 0 K. Springs kept the hot anions from pairing. So fast a quench leaves more disorder than a real glass has, and the composition may really crystallise or unmix.", "cell": "Number 4 of 6. One cell's values scatter about the glass's.", "atoms_in_the_cell": {"B": 14, "La": 4, "Mg": 21, "Nb": 2, "O": 59, "Si": 3}, "structure": {"method": "A learned potential's quench, last relaxed in r²SCAN+rVV10 by our DFT code.", "cubic_cell_side_angstrom": 10.509, "positions_angstrom": {"B": [[3.85, 5.56, 6.81], [2.29, 3.91, 3.22], [2.87, 7.79, 6.18], [2.47, 1.54, 10.34], [9.74, 1.61, 1.52], [5.19, 4.6, 4.82], [6.82, 3.8, 0.15], [2.43, 6.35, 0.83], [5.58, 9.03, 9.38], [9.47, 3.49, 3.01], [6.24, 10.0, 4.91], [1.21, 1.91, 4.65], [9.19, 7.82, 1.43], [7.79, 5.88, 1.28]], "La": [[0.63, 4.87, 5.81], [0.19, 9.0, 4.09], [3.55, 9.03, 1.41], [6.37, 7.69, 6.49]], "Mg": [[8.93, 4.55, 9.12], [1.02, 3.66, 0.8], [2.51, 9.84, 8.53], [8.48, 6.01, 3.85], [5.75, 1.73, 6.07], [10.26, 1.61, 9.43], [4.17, 2.95, 1.05], [0.53, 5.95, 2.63], [3.77, 7.32, 9.05], [5.33, 6.0, 1.62], [3.37, 6.63, 3.73], [1.78, 4.24, 8.81], [5.13, 4.07, 8.76], [0.46, 9.84, 0.47], [3.31, 0.03, 5.3], [7.2, 0.69, 0.3], [6.98, 3.45, 3.13], [6.71, 8.49, 2.48], [2.13, 0.97, 2.59], [7.74, 7.88, 9.57], [9.34, 1.48, 6.28]], "Nb": [[7.56, 4.18, 6.48], [0.4, 7.19, 9.13]], "O": [[0.57, 1.79, 1.55], [8.1, 8.65, 7.66], [1.45, 0.58, 4.53], [9.17, 6.5, 9.1], [6.18, 3.64, 4.89], [5.75, 7.75, 8.78], [0.17, 8.66, 7.84], [3.91, 1.97, 5.45], [3.82, 5.51, 8.16], [2.61, 8.45, 5.02], [1.1, 5.96, 7.96], [1.52, 0.68, 9.78], [3.06, 6.38, 5.97], [8.79, 8.58, 2.48], [6.39, 0.74, 4.25], [3.26, 1.11, 0.88], [0.01, 3.5, 9.58], [5.46, 10.04, 6.03], [10.31, 6.67, 4.32], [2.65, 2.87, 10.0], [9.47, 0.53, 8.07], [0.23, 2.47, 5.37], [8.79, 3.99, 4.08], [1.37, 9.67, 2.17], [6.81, 8.87, 4.46], [6.7, 9.65, 9.78], [7.06, 7.04, 0.8], [9.69, 8.33, 0.26], [9.21, 6.41, 1.64], [3.98, 0.2, 3.29], [2.29, 3.47, 7.07], [7.59, 2.27, 6.46], [4.26, 9.37, 9.61], [9.23, 0.76, 0.57], [4.86, 7.64, 2.69], [8.91, 2.31, 2.43], [2.01, 2.66, 3.75], [2.74, 3.93, 1.94], [7.89, 4.71, 0.35], [3.71, 6.53, 0.36], [7.57, 5.94, 5.58], [10.44, 4.15, 2.38], [6.92, 4.66, 8.14], [1.42, 5.71, 0.1], [2.12, 6.93, 2.05], [1.76, 8.38, 9.92], [2.68, 0.71, 7.21], [5.5, 4.28, 0.28], [7.14, 5.39, 2.49], [2.0, 5.05, 3.9], [4.93, 5.02, 6.17], [4.71, 2.47, 7.79], [5.54, 2.33, 2.36], [9.45, 10.02, 5.79], [6.11, 10.31, 1.8], [9.31, 4.2, 7.1], [7.07, 2.56, 10.26], [4.69, 5.14, 3.73], [3.15, 8.28, 7.38]], "Si": [[9.38, 9.57, 7.36], [5.43, 0.81, 2.89], [3.32, 2.19, 6.95]]}}, "density": {"method": "The volume that VASP's r²SCAN+rVV10 gave after the learned potential's quench.", "known_error": "It was 4% from the measured density (root mean square) in 45 oxide glasses and dense films.", "g_per_cm3": 3.48}, "thermal_conductivity": {"method": "Calculated by the harmonic theory of Allen and Feldman, in r²SCAN+rVV10 without spin, by our plane-wave PAW DFT code. That relaxed the cell's atoms again at its volume, to 0.003 eV/Å, and found its force constants by perturbation theory, at 500 eV and Γ. They were interpolated to 4×4×4 wavevectors, with the long-ranged forces of the Born charges. A mode's diffusivity sums its couplings to the others by the heat flux, and we gave that sum's delta function a Gaussian's standard deviation of 1.3 meV, which is four spacings of the lower half of the modes. The modes have Bose–Einstein statistics, and the structure is frozen at every temperature. Anharmonicity, the long free paths of sound waves, any electrons' heat and a film's interfaces are left out.", "known_error": "It usually reads low, and it failed its check on films. For about 55 bulk oxide glasses at room temperature, it gave a median 0.8 of the measured value, and 0.65 to 1.1 for eight in ten. About a quarter of those were measured as diffusivities, which we multiplied by our own heat capacities. For 19 oxide and nitride films the median was 0.8 too, but that range was 0.5 to 1.6, and it predicted the changes between one laboratory's films no better than assuming none. In–Zn and In–Ga–Zn oxides read 0.45 to 0.75, and no oxide of Hf or Zr could be checked. Other temperatures are nearly unchecked, and the cold values can be much lower still, as Si₃N₄'s was at 100 K.", "at_300_k_w_per_m_k": 0.858, "along_x_y_and_z_at_300_k_w_per_m_k": [0.838, 0.915, 0.822], "by_temperature_w_per_m_k": {"100 K": 0.426, "150 K": 0.606, "200 K": 0.725, "250 K": 0.804, "300 K": 0.858, "400 K": 0.925, "500 K": 0.964, "600 K": 0.988}}, "dielectric_response": {"method": "Perturbation theory in r²SCAN+rVV10 by our DFT code, on a shifted 2×2×2 mesh, with the ions' part from the harmonic modes at Γ. One soft mode can dominate that part in a cell.", "known_error": "These weren't themselves checked against measurements. In 356 oxide cells both constants were a median 2% above those of a method in VASP, whose static constant erred by about 25% against measured oxides. That one was 1.6 to 1.8 times too high for five of nine films with much La or Zr, and only 0.4 to 0.6 of the four highest measured constants, those of Nb₂O₅, SrTa₂O₆, LaLuO₃ and a bismuth borate.", "electronic_dielectric_constant": 2.97, "static_dielectric_constant": 9.65, "mean_born_charges_e": {"B": 2.12, "La": 3.98, "Mg": 2.07, "Nb": 4.87, "O": -1.83, "Si": 3.11}}, "run_times": ["r²SCAN+rVV10 relaxation, perturbation theory with a field and Allen–Feldman sums in our DFT code (103 atoms): 455 s on 16 vCPUs (AMD EPYC)."]}